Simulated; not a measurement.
{"formula": "Y6AuSb2", "space_group": "P-62m", "property": "Mössbauer parameters", "of": {"nucleus": "121Sb"}, "method": {"name": "r²SCAN+rVV10", "program": "dft", "known_error": "In our tests its isomer shifts missed 16 measured ones by 0.5 mm/s on average, and its quadrupole couplings missed 83 measured ones of various elements, three of them Sb's, by 10% in the median."}, "notes": ["The parameters are for atoms at rest. Velocities are for the γ ray of 37.13 keV. The coupling is eQVzz, for the ground level's tabulated quadrupole moment Q of −543 mb (Stone, IAEA, INDC(NDS)-0833, 2021).", "The hyperfine field rests on the calculated magnetic order, leaves out its orbital and dipolar parts, and isn't given as a value. At Sb in Pd₂MnSb it was 15% too large (Phys. Rev. C 13, OSTI 7362589).", "The isomer shift is against InSb, from the density at the nucleus by a straight line that is fitted to the measured shifts of 16 sites. In our tests that line put InSb itself at +0.47 mm/s, and not at zero. How well it ranks similar crystals hasn't been tested.", "Spin–orbit coupling is left out, which can move the gradients at and beside Au and Sb. In our tests it moved some heavy elements' by next to nothing, and Bi's in Bi₂Se₃ by over half.", "The gradients are those of the magnetic state, whose order, uneven filling of the orbitals or slight distortion can give a site a gradient or an asymmetry that the structure's symmetry forbids.", "The remaining notes are on the crystal's structure and ground state.", "r²SCAN+rVV10 can give a metal moments that are too large, or that the real one lacks, and can choose the wrong order."], "structure": {"cell": {"a": 8.287, "c": 4.194}, "sites": [["Y", "3f", 0.4066, 0, 0], ["Y", "3g", 0.7531, 0, 0.5], ["Au", "1a", 0, 0, 0], ["Sb", "2d", "1/3", "2/3", 0.5]], "relaxed_in": "r²SCAN+rVV10", "starting_structure": "a calculated one from the Alexandria database"}, "values": {"sites": {"Sb": {"isomer_shift_mm_per_s": 1.76, "quadrupole_coupling_mm_per_s": 0.72, "Vzz_1e21_V_per_m2": -1.65, "asymmetry": 0, "Vzz_axis": "along c", "contact_hyperfine_field_T": null}}}, "ground_state": {"method": "r²SCAN+rVV10", "program": "dft", "energy_above_hull_meV_per_atom": 7, "magnetic_order": "ferromagnetic"}, "notes_on_the_results": {"notes": ["At Sb the calculation gives a contact hyperfine field of +1.4 T, counted as positive along the crystal's net spin moment.", "By Löwdin's projections, Sb's valence shell holds 1.50 s and 3.94 p electrons, of which the p orbital along the axis of Vzz holds 1.32 electrons, and the two across it 1.31 each on average. These counts move charge from anions to cations, so they compare only between sites with like neighbours, and to about 0.03 electron. In our tests an imbalance of under 0.2 electron followed the gradient poorly. In a few test crystals an s electron was worth about −19 mm/s of shift, and a p electron +1."]}, "run_times": {"this_property": ["r²SCAN+rVV10 single point with electric field gradients, 2 runs (9 atoms, spin-polarised): 55 s (960 k-points) and 1.8 min (2,000 k-points) on 16 vCPUs (AMD EPYC).", "r²SCAN+rVV10 single point (9 atoms, 432 k-points, spin-polarised): 49 s on 16 vCPUs (AMD EPYC).", "Together these used 57 vCPU-minutes."]}}